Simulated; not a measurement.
{"formula": "Li2AuNpO6", "space_group": "C2/m", "property": "refractive index and optical absorption", "method": {"name": "r²SCAN by independent particles, moved to HSE06's gap, without excitons, local fields, phonons or spin–orbit coupling", "program": "dft", "known_error": "In our tests on 54 crystals with direct gaps over 1.2 eV, it missed the refractive index measured below the gap by 3% on average, while Abbe numbers were about a quarter too high, and absorption near the edge was often only half the measured."}, "notes": ["The onsets share the error of HSE06's gap. In our three tests on gaps that end in an empty f level, HSE06 without spin–orbit coupling lay 0 to 1.1 eV above the measured optical gap.", "Coordinates of k are in the reciprocal axes of the conventional cell.", "The remaining notes are on the crystal's structure and ground state.", "Where empty 5f levels set the gap, that in r²SCAN can be far narrower than a hybrid functional's, and we haven't tested it against measurement.", "With spin–orbit coupling a gap in r²SCAN is usually too narrow, so it needn't be nearer the real one than the gap without."], "caution": "Some of these results are doubtful; see the notes after them.", "structure": {"cell": {"a": 10.044, "b": 5.486, "c": 4.953, "beta": 112.61}, "sites": [["Li", "4i", 0.2593, 0, 0.8696], ["Au", "2a", 0, 0, 0], ["Np", "2d", 0, 0.5, 0.5], ["O", "4i", 0.332, 0, 0.5552], ["O", "8j", 0.0979, 0.2411, 0.8418]], "relaxed_in": "r²SCAN", "starting_structure": "a calculated one from the Alexandria database"}, "values": {"refractive_index_at_long_wavelengths": 2.28, "electronic_permittivity": 5.22, "refractive_index_at_589_nm": 2.48, "refractive_index_at_589_nm_by_polarisation": {"nearly perpendicular to the bc plane": 2.19, "at 7° from c": 2.59, "along b": 2.63}, "birefringence_at_long_wavelengths": 0.295, "birefringence_at_589_nm": 0.434, "abbe_number": null, "onset_of_direct_absorption_at_1_per_μm_eV": 2.3, "onset_above_band_gap_eV": 0.26, "onset_of_direct_absorption_at_10_per_μm_eV": 3.43, "direct_absorption_at_589_nm_per_μm": 0, "efficiency_of_an_ideal_solar_cell_0.5_μm_thick_by_direct_absorption_percent": 14.6}, "ground_state": {"method": "r²SCAN", "program": "dft", "energy_above_hull_meV_per_atom": 28, "magnetic_order": "none"}, "notes_on_the_results": {"notes": ["Every transition is moved up by 1.35 eV, which makes the least direct gap 2.15 eV, as in HSE06. The band gap in HSE06 is 2.04 eV, and without phonons nothing is absorbed between the two.", "The transition across r²SCAN's least direct gap, at the zone-boundary point k = (1, 0, −0.5), is forbidden or nearly so: its Kane energy 2|p|²/m is under 0.01 eV. No transition at that point up to 3.0 eV higher has a mean Kane energy of 1 eV.", "Some polarisation reaches 1 per μm at 2.28 eV, and at 2.69 eV all of them do, a spread of 0.41 eV. The first polarisation lies at 4° from c and the last at 8° from a, 79° apart.", "Up to 9 eV, the mean ε₂, smoothed by 0.1 eV, has peaks of 5.4 at 4.0 eV, 4.8 at 5.4 eV, 4.7 at 6.3 eV and 3.7 at 7.7 eV.", "The mean index rises by 0.1537 from 656 to 486 nm, for an Abbe number of 9.6, which doesn't count, since the crystal absorbs at or near those wavelengths.", "Sunlight (AM1.5G) offers 13.7 mA/cm² above the band gap of 2.04 eV, of which a film 500 nm thick on a mirror, with no reflection at its front, absorbs 9.2 by direct transitions. With only the radiative loss of a perfect absorber with that gap, a film's efficiency would be 14.6%. That is as uncertain as the absorption near the edge.", "The shift exceeds the gap that it corrects, so the strength of the absorption near the edge is uncertain. With an empty 5f shell, the real absorption can begin far under HSE06's gap. UO₃'s begins about 1 eV under it (Wei et al., Chem. Sci. 16, 6744, 2025), and uranyl salts absorb from 2.5 eV (Skrodzki et al., Sci. Rep. 8, 11629, 2018), though our HSE06 gives UO₂F₂ a gap of 5.0 eV. If p, d or f levels of Au and Np form a band edge, spin–orbit coupling mixes them, which can brighten a weak or forbidden transition, though not one that parity forbids, and can shrink the spread between polarisations. r²SCAN misplaces the f levels of Np, so the transitions from or to them are unreliable.", "Spin–orbit coupling, which is left out, narrows the least direct gap by 0.08 eV, and may move the onsets by as much. The absorption at 589 nm could then be much stronger."]}, "run_times": {"this_property": ["HSE06 single point with band energies (10 atoms, 135 k-points, bands at 5 k-points): 92 s on 16 vCPUs (AMD EPYC).", "r²SCAN single point with independent-particle optics, 2 runs (10 atoms, 280 k-points): 34 s (1 k-point for the optics, 26 empty bands) and 6.2 min (41 empty bands, k·p interpolation between the k-points) on 4 vCPUs (Intel Xeon).", "Together these used 52 vCPU-minutes."]}}